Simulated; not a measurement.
{"formula": "CsWH2Cl8", "space_group": "P-1", "property": "magnetic ground state among collinear orders", "method": {"name": "r²SCAN+U+rVV10 (U = 3 eV on W)", "program": "dft", "known_error": "On oxides and halides with a U in our tests, it told rightly whether a magnet has a net moment or is an antiferromagnet in 158 of 184, missed measured ordered moments by 0.3 μB on average, and gave an order to 10 of 11 that really have none. Its competing phases and elements may have used any of our builds. Put on one zero, their energies agreed within 0.13 meV per atom in nine of ten, but about one magnetic run in fifty ended in another state."}, "notes": ["The moments are spins alone, and a site's is that within a sphere whose radius is about 0.4 of its atom's shortest bond. That holds only a third to three quarters of a 4d or 5d ion's spin.", "The values with spin–orbit coupling rest on a further run, with no atom moved and the spins started along c. All the others leave it out.", "The magnetic orders were compared without spin–orbit coupling, which is strong on W, and can change which is lowest.", "A U can give moments to a compound with one d electron that really has none, as it does the metal SrVO₃, and VO₂, whose ions really pair."], "caution": "Some of these results are doubtful; see the notes after them.", "structure": {"cell": {"a": 6.311, "b": 6.208, "c": 8.819, "alpha": 91.59, "beta": 60.84, "gamma": 81.73}, "sites": [["Cs", "1a", 0, 0, 0], ["W", "1b", 0, 0, 0.5], ["H", "2i", 0.5404, 0.617, 0.2781], ["Cl", "2i", 0.0101, 0.3037, 0.6532], ["Cl", "2i", 0.3056, 0.1048, 0.242], ["Cl", "2i", 0.3074, 0.7883, 0.5423], ["Cl", "2i", 0.3316, 0.4486, 0.8892]], "relaxed_in": "r²SCAN+U+rVV10 (U = 3 eV on W)", "starting_structure": "a calculated one from the Alexandria database"}, "values": {"magnetic_order": "antiferromagnetic", "kind_of_order_is_decided_in_this_method": true, "net_moment_μB_per_formula_unit": 0.0, "site_moments_μB": {"W": [0.63, -0.63]}, "with_spin_orbit": {"sizes_of_spin_moments_μB": {"W": 0.6}}, "without_it_on_the_same_k_points": {"sizes_of_spin_moments_μB": {"W": 0.63}}, "list_of_orders": [{"order": "the ground state's order (spins opposed in none of the W–W pairs at 6.21 Å, all at 6.31 Å and all at 7.96 Å)", "energy_meV_per_magnetic_atom": -0.8}, {"order": "spins opposed in none of the W–W pairs at 6.21 Å, all at 6.31 Å and none at 7.96 Å", "energy_meV_per_magnetic_atom": -0.8}, {"order": "spins opposed in all of the W–W pairs at 6.21 Å, all at 6.31 Å and all at 7.96 Å", "energy_meV_per_magnetic_atom": -0.7}, {"order": "spins opposed in all of the W–W pairs at 6.21 Å, all at 6.31 Å and none at 7.96 Å", "energy_meV_per_magnetic_atom": -0.6}, {"order": "parallel spins", "energy_meV_per_magnetic_atom": 0}]}, "ground_state": {"method": "r²SCAN+U+rVV10", "program": "dft", "energy_above_hull_meV_per_atom": 5}, "notes_on_the_results": {"notes": ["By their coarse meshes of k-points, the list's energies can be several meV off.", "The lowest orders that were compared lie within 1 meV per magnetic atom of each other, so in this method the crystal would order only below about 10 K, if at all, unless other pairs of spins couple more strongly.", "The crystal's relaxation moved far from the starting structure.", "The crystal's strongest bonds, judged by their lengths, formed layers before its relaxation, and now form a three-dimensional network.", "Spins are parallel out to 6.21 Å, and opposed in all of the W–W pairs at 6.31 Å and in all at 7.96 Å. The spins form alternating (100) layers, 5.4 Å apart. With its spins parallel, the net moment is 1.00 μB per formula unit, which counts the spin outside the spheres too.", "This is the lowest state found from 13 collinear starts. The list's distances and energies, per W, are from rougher runs with fewer k-points, on the structure relaxed from parallel spins. With the full k-points, and relaxed only where that promised a gain, this state lies 0.9 meV per W below parallel spins. Relaxing this order promised next to no gain, so its structure is the one to which the parallel start relaxed. The list leaves out further states, from −0.1 up.", "The electrons with a U may settle in several states, and this is the lowest that a search found in this cell.", "The gap in r²SCAN+U+rVV10 may be too narrow, but a U on Mo or W can also open a gap in a crystal that is really a metal."]}}